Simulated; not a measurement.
{"reaction": "Zr(MeCp)(OH)3 → Zr(MeCp)(OH)2 + OH", "what": "Loss of OH from trihydroxo(methylcyclopentadienyl)zirconium as a radical, in the gas", "ligands": {"MeCp": "methylcyclopentadienyl", "OH": "hydroxo"}, "about": "Each species is calculated as one uncharged molecule in vacuum, in its lowest form found, whatever its form in a real solid, liquid or vapour. Molecules are chosen to fill series, and some have never been made.", "series": ["Loss of OH from M(MeCp)(OH)3 as a radical, in the gas", "Loss of X from Zr(MeCp)X3 as a radical, in the gas", "Loss of OH from Zr(OH)3Z as a radical, in the gas"], "method": {"program": "The DFT code, in Gaussian basis sets, with all electrons and scalar relativity (X2C).", "structures": "Shapes, conformers and spins were searched with the learned potential OrbMol-v2. The lowest few of each spin were then relaxed in PBE0-D3(BJ), which also gave the harmonic vibrations. That used x2c-TZVPPall on C and H, and the energies' basis on other atoms.", "energies": "Single points on those structures, each with a search for lower electronic states, in x2c-TZVPPall (quadruple zeta from K on) with added diffuse functions, and with no counterpoise correction. Open shells are unrestricted, and so is a singlet where that lowers it. Each species has the spin that is lowest in ωB97M-V, which is the main method. ωB97M(2) is a double hybrid. Its second-order term can fail badly for a partly filled d shell, above all in the first row.", "CCSD(T)": "On restricted Hartree–Fock orbitals, in x2c-TZVPPall, plus MP2's change on going to x2c-QZVPPall with added diffuse functions. Hf to Hg instead have cc-pwCVTZ-PP and cc-pwCVQZ-PP, with core potentials. The valence is correlated, with any shells just under it, and the rest is frozen. It isn't extrapolated to a complete basis.", "thermal_terms": "An ideal gas at 1 bar, of rigid rotors with PBE0-D3(BJ)'s unscaled harmonic vibrations. The entropy of modes under about 100 cm⁻¹ is damped by Grimme's formula. Only one conformer counts, so entropies and free energies of floppy molecules are rough. All the methods share these terms, and the spin–orbit shift.", "charges_and_bond_orders": "Intrinsic charges and spin populations come from the DFT code's own form of intrinsic atomic orbitals, and bond orders are Wiberg–Mayer indices in similar orbitals.", "spin_orbit_coupling": "Its shift is that of self-consistent two-component PBE0, in a triple-zeta basis with spin–orbit core potentials on heavy atoms. A light degenerate radical has its first-order lowering instead, and a free F, Cl or Br atom has its hydride's shift plus that lowering (an atom's from the DFT code's built-in PBE atom)."}, "check_against_measurements": "This reaction counts as unchecked, as the check had too few cases like it. On 30 measured transition metals' bond enthalpies (nearly all to F, Cl or methyl, and none of them to Zr or Hf), ωB97M-V is off by a mean of 18 kJ/mol (4.8%), and passes the marks that were set beforehand.", "check_of_the_search": "Of 139 random reactions that were searched again, with 2.5 times the effort and other random starts, 0 of 263 species and 2 of 32 saddles came out over 4 kJ/mol lower. The largest fall in a barrier was 41 kJ/mol (13%). The reaction enthalpies moved by a mean of 0.1 kJ/mol (0.04%). That leaves out 1 whose repeat hadn't ended.", "products_less_reactants": {"enthalpy_at_298_K_kJ_per_mol": {"ωB97M-V": 491.8, "PBE0-D3(BJ)": 477.5, "r²SCAN-D4": 483.7, "ωB97M(2)": 492.9, "CCSD(T)": 490.3}, "agreement": "The 5 values agree on its sign. They span 15 kJ/mol, or 3% of ωB97M-V's.", "its_parts_kJ_per_mol": {"ωB97M-V electronic energy": 500.5, "spin–orbit shift": -0.9, "PBE0-D3(BJ) zero-point energy": -11.1, "heating to 298 K": 3.4}, "PBE0-D3(BJ)_entropy_at_298_K_J_per_mol_K": 158, "ωB97M-V_Gibbs_energy_at_1_bar_kJ_per_mol": {"298 K": 445, "500 K": 414, "700 K": 384}, "D3(BJ)_dispersion's_part_of_PBE0's_value_kJ_per_mol": 7.2}, "the_broken_bond_in_PBE0-D3(BJ)": {"ligand": "OH", "distances_Å": {"Zr–O": 1.948}, "bond_order": 0.96, "relaxed_force_constant_N_per_m": 293, "ligand's_intrinsic_charge_e": -0.41, "ligand's_Bader_charge_e": -0.67, "electronic_energy_to_part_the_unrelaxed_fragments_kJ_per_mol": 526, "their_relaxation_afterwards_kJ_per_mol": {"the rest": -39, "the ligand": -1}}, "ceilings_on_the_rate": {"method": "A rough ceiling, as no path was searched: the equilibrium constant, times the rate at which the two products would rejoin if every collision of hard spheres 5 Å across did so, and at most kT/h. A barrier to rejoining, a change of spin or the need to line up makes the real rate lower, perhaps by powers of ten. It's the forward rate alone, in the high-pressure limit, so a small molecule at a reactor's pressure can be far slower, and a surface far faster. The rates aren't checked against measurements, and an error of 10 kJ/mol changes one 8-fold at 300 °C. The methods share their entropies, whose error can be tenfold too, and isn't in the spread.", "200 °C": {"log10_of_the_rate_per_s": {"ωB97M-V": -36.2, "PBE0-D3(BJ)": -34.6, "r²SCAN-D4": -35.3, "ωB97M(2)": -36.3, "CCSD(T)": -36.0}, "spread_across_methods_in_powers_of_ten": 1.7, "in_ωB97M-V": {"set_by": "the products' parting", "ΔH_kJ_per_mol": 491, "log10_of_the_prefactor_of_exp(−ΔH/RT)_per_s": 18.0}}, "300 °C": {"log10_of_the_rate_per_s": {"ωB97M-V": -26.8, "PBE0-D3(BJ)": -25.5, "r²SCAN-D4": -26.0, "ωB97M(2)": -26.9, "CCSD(T)": -26.6}, "spread_across_methods_in_powers_of_ten": 1.4, "in_ωB97M-V": {"set_by": "the products' parting", "ΔH_kJ_per_mol": 490, "log10_of_the_prefactor_of_exp(−ΔH/RT)_per_s": 17.9}}, "400 °C": {"log10_of_the_rate_per_s": {"ωB97M-V": -20.2, "PBE0-D3(BJ)": -19.1, "r²SCAN-D4": -19.6, "ωB97M(2)": -20.3, "CCSD(T)": -20.1}, "spread_across_methods_in_powers_of_ten": 1.2, "in_ωB97M-V": {"set_by": "the products' parting", "ΔH_kJ_per_mol": 489, "log10_of_the_prefactor_of_exp(−ΔH/RT)_per_s": 17.7}}}, "species": [{"species": "Zr(MeCp)(OH)3", "name": "trihydroxo(methylcyclopentadienyl)zirconium", "formula": "C6H10O3Zr", "spin": "singlet", "starts_relaxed": {"by the learned potential": 32, "by DFT, until clearly higher": 3}, "in_PBE0-D3(BJ)": {"bonds_to_the_centre": [{"ligand": "MeCp", "count": 1, "binds": "by 5 of its 5 possible donor atoms", "distances_Å": {"Zr–C": [2.521, 2.521, 2.531, 2.531, 2.562]}, "sum_of_those_bonds'_orders": 1.07, "ligand's_intrinsic_charge_e": -0.36}, {"ligand": "OH", "count": 3, "distances_Å": {"Zr–O": 1.946}, "bond_order": 0.97, "relaxed_force_constant_N_per_m": 285, "ligand's_intrinsic_charge_e": -0.4}], "angles_degrees": {"MeCp–Zr–O": [112, 114], "O–Zr–O": [106]}, "centre's_charge_e": {"intrinsic": 1.58, "Bader": 2.53}, "dipole_moment_D": 3.02, "highest_filled_level_eV": -7.01, "orbital_gap_eV": 6.69, "zero_point_energy_kJ_per_mol": 391.9, "entropy_at_298_K_J_per_mol_K": 475, "strongest_harmonic_infrared_bands_[cm⁻¹,km/mol]": [[175, 178], [371, 446], [658, 288], [3991, 120], [4008, 283]], "atoms_Å": "Zr 0.000 0.000 0.000; C 1.554 0.380 -1.962; C 0.705 1.509 -1.947; C -0.255 1.909 -3.014; C 0.972 2.213 -0.752; C 1.997 1.538 -0.050; C 2.357 0.404 -0.799; H 1.577 -0.375 -2.734; H -1.096 2.470 -2.603; H -0.646 1.040 -3.544; H 0.236 2.549 -3.752; H 0.470 3.113 -0.429; H 2.409 1.826 0.905; H 3.094 -0.334 -0.521; O -0.326 0.612 1.818; H -0.151 1.255 2.497; O 0.459 -1.884 0.158; H 1.059 -2.590 -0.060; O -1.732 0.045 -0.890; H -2.219 0.387 -1.633"}}, {"species": "Zr(MeCp)(OH)2", "name": "dihydroxo(methylcyclopentadienyl)zirconium", "formula": "C6H9O2Zr", "spin": "doublet", "⟨S²⟩_in_ωB97M-V": 0.751, "starts_relaxed": {"by the learned potential": 32, "by DFT, until clearly higher": 2}, "in_PBE0-D3(BJ)": {"bonds_to_the_centre": [{"ligand": "MeCp", "count": 1, "binds": "by 5 of its 5 possible donor atoms", "distances_Å": {"Zr–C": [2.48, 2.51, 2.514, 2.515, 2.525]}, "sum_of_those_bonds'_orders": 1.17, "ligand's_intrinsic_charge_e": -0.39}, {"ligand": "OH", "count": 2, "distances_Å": {"Zr–O": 1.935}, "bond_order": 1.01, "relaxed_force_constant_N_per_m": 339, "ligand's_intrinsic_charge_e": -0.4}], "angles_degrees": {"MeCp–Zr–O": [121, 123], "O–Zr–O": [115]}, "centre's_charge_e": {"intrinsic": 1.19, "Bader": 1.99}, "centre's_intrinsic_spin_population": 1.0, "dipole_moment_D": 0.77, "highest_filled_level_eV": -4.22, "orbital_gap_eV": 3.27, "zero_point_energy_kJ_per_mol": 358.3, "entropy_at_298_K_J_per_mol_K": 450, "strongest_harmonic_infrared_bands_[cm⁻¹,km/mol]": [[252, 264], [374, 123], [667, 271], [808, 72], [4008, 331]], "atoms_Å": "Zr 0.000 0.000 0.000; C 2.155 -0.332 -1.180; C 1.738 -1.633 -0.799; C 2.428 -2.533 0.172; C 0.556 -1.922 -1.515; C 0.270 -0.829 -2.370; C 1.259 0.145 -2.171; H 3.043 0.173 -0.831; H 1.723 -3.215 0.649; H 2.929 -1.964 0.956; H 3.185 -3.138 -0.333; H -0.017 -2.835 -1.444; H -0.576 -0.752 -3.036; H 1.305 1.112 -2.650; O 0.009 -0.721 1.796; H 0.169 -1.220 2.590; O -1.107 1.568 -0.261; H -1.565 2.316 -0.629"}}, {"species": "OH", "name": "hydroxyl radical", "formula": "HO", "smiles": "[OH]", "spin": "doublet", "⟨S²⟩_in_ωB97M-V": 0.753}], "run_times": ["search over shapes, conformers and spins, with the learned potential OrbMol-v2, 3 runs (2 to 20 atoms): 14 to 148 s each on 4 vCPUs (AMD EPYC, Intel Xeon).", "PBE0-D3(BJ) relaxations and vibrations, in the DFT code, 2 runs (18 to 20 atoms): 541 to 774 s each on 8 vCPUs (AMD EPYC).", "single points in four functionals, with PBE0's charges and bond orders, in the DFT code, 2 runs (18 to 20 atoms): 160 to 322 s each on 8 vCPUs (AMD EPYC).", "PBE0-D3(BJ) relaxations and vibrations, in the DFT code (2 atoms): 5 s on 4 vCPUs (AMD EPYC).", "single points in four functionals, with PBE0's charges and bond orders, in the DFT code (2 atoms): 8 s on 4 vCPUs (AMD EPYC).", "PBE0 single points without and with spin–orbit coupling, in the DFT code, 2 runs (18 to 20 atoms): 24 to 174 s each on 8 vCPUs (AMD EPYC).", "CCSD(T) in a triple-zeta basis, and MP2 in a quadruple-zeta one, in the DFT code (20 atoms): 645 s on 32 vCPUs (AMD EPYC).", "CCSD(T) in a triple-zeta basis, and MP2 in a quadruple-zeta one, in the DFT code (18 atoms): 59 s on one H200.", "PBE0 single points without and with spin–orbit coupling, in the DFT code (2 atoms): 4 s on 4 vCPUs (AMD EPYC).", "CCSD(T) in a triple-zeta basis, and MP2 in a quadruple-zeta one, in the DFT code (2 atoms): 3 s on 4 vCPUs (AMD EPYC).", "PBE0-D3(BJ) single points of the two unrelaxed fragments, in the DFT code (18 atoms): 19 s on 8 vCPUs (AMD EPYC)."]}